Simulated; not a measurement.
{"formula": "Ru2GaB", "space_group": "Cmcm", "property": "relaxed structure and formation energy", "method": {"name": "r²SCAN", "program": "dft", "known_error": "On alloys and other crystals with few anions or none in our tests, it missed measured formation enthalpies by 0.05 eV per atom and volumes by 1.5% on average. Its competing phases and elements may have used any of our builds. Put on one zero, their energies agreed within 0.13 meV per atom in nine of ten, but about one magnetic run in fifty ended in another state."}, "notes": ["A learned potential took the relaxation's first steps, and DFT finished it. No distortion of lower symmetry was looked for, except any that an order of spins or orbitals brings, so the crystal may be unstable against one.", "The hull is built from a list of measured and predicted phases of these elements, in the same method. Most of those were relaxed by a learned potential and then loosely by DFT, which in a few left the potential's cell as it was.", "In our tests the cohesive energies of 22 transition metals missed by 0.4 eV per atom on average, and a compound carries its elements' errors in proportion.", "The states at the Fermi level are averaged over about 0.1 eV.", "Our list of phases has no other structure of this formula, so none was compared."], "structure": {"cell": {"a": 2.952, "b": 10.753, "c": 5.954}, "sites": [["Ru", "8f", 0, 0.1426, 0.003], ["Ga", "4c", 0, 0.4938, 0.25], ["B", "4c", 0, 0.7133, 0.25]], "relaxed_in": "r²SCAN", "before_relaxation": {"source": "a calculated one from the Open Quantum Materials Database", "space_group": "Cmcm", "cell": {"a": 2.972, "b": 10.83, "c": 6.01}, "sites": [["Ru", "8f", 0, 0.143, 0.0034], ["Ga", "4c", 0, 0.4931, 0.25], ["B", "4c", 0, 0.7135, 0.25]]}}, "values": {"formation_energy_eV_per_atom": -0.357, "energy_above_hull_meV_per_atom": 0, "cohesive_energy_eV_per_atom": 5.76, "band_gap_eV": 0.0, "states_at_fermi_level_per_eV_per_atom": 0.31, "unenhanced_sommerfeld_coefficient_mJ_per_K2_per_mol_of_atoms": 0.74, "density_g_per_cm3": 9.93, "volume_Å3_per_atom": 11.81, "magnetic_order": "none", "dimensions_of_bonding": 3, "is_polar": false, "nearest_neighbours_Å": {"Ru–B": 2.16, "Ga–B": 2.36}, "neighbours": {"Ru": "3 B (1 at 2.16 and 2 at 2.22 Å), 4 Ga (2 at 2.57 and 2 at 2.63 Å) and 7 Ru at 2.74 to 3.07 Å", "Ga": "1 B at 2.36 Å, 8 Ru (4 at 2.57 and 4 at 2.63 Å) and 4 Ga (2 at 2.95 and 2 at 2.98 Å)", "B": "6 Ru (2 at 2.16 and 4 at 2.22 Å) and 1 Ga at 2.36 Å"}, "lowest_mixture_of_other_formulas": [{"formula": "RuB", "space_group": "P-6m2", "share_of_atoms": 0.5, "formation_energy_eV_per_atom": -0.356, "structure_is_by_analogy": true}, {"formula": "RuGa2", "space_group": "Fddd", "share_of_atoms": 0.375, "formation_energy_eV_per_atom": -0.439, "structure_is_from": "the Materials Project"}, {"formula": "Ru", "share_of_atoms": 0.125}], "energy_above_that_mixture_meV_per_atom": -15}, "notes_on_the_results": {"notes": ["The formation energy is relative to hcp Ru, α-Ga and α-rhombohedral B.", "The relaxed crystal is itself among the listed phases, one from OQMD.", "No lower state came from starting with parallel spins."]}, "run_times": {"relaxation_and_ground_state": ["The learned potential PET-MAD, first guess at the structure, which DFT may not use (8 atoms): 13 s on 4 vCPUs (AMD EPYC).", "r²SCAN single point, 5 runs (8 atoms): from 8 s (400 k-points, light settings) to 17 s (1,120 k-points) on 4 vCPUs (AMD EPYC), summing to 64 s.", "r²SCAN relaxation, 2 runs (8 atoms): 9 s (400 k-points, 8 steps) and 12 s (1,120 k-points, 4 steps) on 16 vCPUs (AMD EPYC).", "r²SCAN single point with band energies (8 atoms, 540 k-points, bands at 382 k-points): 8 s on 16 vCPUs (AMD EPYC).", "Together these used 13 vCPU-minutes."]}}